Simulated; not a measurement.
{"formula": "KRuH2Br8", "space_group": "C2/m", "property": "band gap", "method": {"name": "HSE06, without phonons or spin–orbit coupling", "program": "dft", "known_error": "In our one test on a magnet of a 4d or 5d metal HSE06's gap was about 2 eV wider than the measured one, and in 44 magnetic insulators of 3d metals it missed by 0.7 eV on average."}, "notes": ["Whether the gap is direct is judged in the zone of the magnetic cell, which is twice as large as the crystal's primitive cell and folds its bands.", "The remaining notes are on the crystal's structure and ground state.", "r²SCAN+rVV10 can choose the wrong magnetic order, or give one to a crystal that really has none."], "caution": "The crystal's structure or ground state is in some doubt; see the notes after the results.", "values": {"band_gap_eV": 0.86, "gap_type": "indirect, but nearly direct", "least_direct_gap_eV": 0.87}, "structure": {"cell": {"a": 10.638, "b": 7.192, "c": 8.895, "beta": 100.46}, "sites": [["K", "2a", 0, 0, 0], ["Ru", "2c", 0, 0, 0.5], ["H", "4i", 0.2828, 0, 0.7774], ["Br", "4i", 0.2337, 0, 0.5161], ["Br", "4i", 0.3151, 0, 0.9443], ["Br", "8j", 0.0213, 0.2455, 0.6968]], "relaxed_in": "r²SCAN+rVV10", "starting_structure": "a calculated one from the Alexandria database"}, "ground_state": {"method": "r²SCAN+rVV10", "program": "dft", "energy_above_hull_meV_per_atom": 30, "band_gap_eV": 0.21, "magnetic_order": "antiferromagnetic"}, "notes_on_the_results": {"notes": ["The remaining notes are on the crystal's structure and ground state.", "The crystal's relaxation began in space group P-1 with 12 atoms in the primitive cell, and ended within 0.03 Å of the higher symmetry of space group C2/m.", "The crystal's strongest bonds, judged by their lengths, formed chains before its relaxation, and now form a three-dimensional network.", "A non-collinear magnetic order, of which none was calculated, is likely to be lower.", "The ground state leaves out spin–orbit coupling, which is strong on Ru, and can change or remove the moments, and with them the order and any gap."]}, "run_times": {"this_property": ["HSE06 single point with band energies, 3 runs (24 atoms, 12 k-points, spin-polarised): from 59 s to 1.7 min (both of those: bands at 8 k-points) on 32 vCPUs (Intel Xeon), summing to 4.1 min.", "PBEsol+U single point, 6 runs (24 atoms, 8 k-points, spin-polarised): 30 to 42 s each on 4 vCPUs (Intel Xeon), summing to 3.5 min.", "PBEsol+U search for the lowest filling of the orbitals (24 atoms, 8 k-points, spin-polarised, light settings): 5.5 min on 4 vCPUs (Intel Xeon).", "Together these used 2.8 vCPU-hours."]}}